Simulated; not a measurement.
{"formula": "Na2AgNdI6", "space_group": "R3", "property": "band gap", "method": {"name": "HSE06, without phonons or spin–orbit coupling, but for the values that name the coupling", "program": "our DFT code", "known_error": "In our tests on 80 compounds of Cu or Ag, HSE06 missed the measured gap by 0.35 eV on average, and was usually too narrow."}, "notes": ["HSE06's band edges were sought on its k-mesh, at points where the ground state's bands lie at or near their edges, and where its own levels pointed to a narrower gap. So a place that symmetry doesn't fix is usually taken from those bands, and is only rough.", "Real 4f levels can lie within the gap, and absorb light below it.", "Coordinates of k are in the reciprocal axes of the conventional cell.", "The remaining notes are on the crystal's structure and ground state.", "Nd is calculated as trivalent, with its 4f electrons held in the core, so their moment and levels are left out. Its PAW file is pslibrary's, regenerated with an added f projector that was set by agreement with VASP.", "The ground state's values with spin–orbit coupling are our DFT code's without it, plus the changes that VASP finds in r²SCAN, since our DFT code can't add it with our PAW files that hold 4f electrons in the core."], "caution": "The crystal's structure or ground state is in some doubt; see the notes after the results.", "values": {"band_gap_eV": 3.93, "gap_type": "indirect", "valence_top_at": "Γ", "conduction_bottom_at": "zone-boundary point k = (0, 0.5, 1)", "least_direct_gap_eV": 4.09, "least_direct_gap_at": "near k = (0, 0, 0.67)", "band_gap_with_spin_orbit_eV": 3.66, "least_direct_gap_with_spin_orbit_eV": 3.82}, "structure": {"cell": {"a": 7.839, "c": 21.619}, "sites": [["Na", "3a", 0, 0, 0], ["Na", "3a", 0, 0, 0.4862], ["Ag", "3a", 0, 0, 0.2249], ["Nd", "3a", 0, 0, 0.8068], ["I", "9b", 0.0078, 0.3504, 0.0669], ["I", "9b", 0.0253, 0.6782, 0.5689]], "relaxed_in": "r²SCAN+rVV10", "starting_structure": "a calculated one from the Alexandria database"}, "ground_state": {"method": "r²SCAN+rVV10", "program": "our DFT code", "energy_above_hull_meV_per_atom": 46, "band_gap_eV": 3.27, "band_gap_with_spin_orbit_eV": 3.0, "magnetic_order_without_4f_moments": "none"}, "notes_on_the_results": {"notes": ["The gap with spin–orbit coupling is HSE06's, less the 0.27 eV that the coupling takes from the gap in VASP's r²SCAN on this structure. That is only an estimate, and may be too wide, since VASP's band edges weren't searched for. The least direct gap with it is estimated in the same way. The coupling can't be added in our DFT code, since our PAW files with 4f electrons in the core are only scalar-relativistic.", "The remaining notes are on the crystal's structure and ground state.", "The ground state's band edges weren't searched for again with spin–orbit coupling, so its gap with that may be too wide."]}, "run_times": {"this_property": ["Our DFT code, HSE06 single point with band energies (10 atoms, 16 k-points, bands at 4 k-points): 90 s on 16 vCPUs (Intel Xeon)."]}}